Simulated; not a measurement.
{"material": "amorphous SiO₂/largely crystalline HfO₂ with an oxide layer of 75% Pm and 25% Sn", "family": "dipole layers between amorphous silica and largely crystalline hafnia", "design": {"dopant": "Sn", "codopant": "Pm", "share": 75}, "added_cations_1e14_per_cm2": {"Pm": 5.44, "Sn": 1.81}, "method": "Learned potentials made this structure. NEP89 quenched the two films, and PET-MAD relaxed them, and then, with every mass set to 25 u, melted the middle of the stack at 5000 K, held it at 3200 K for 4.5 ps, cooled it to 1400 K in 9 ps and then to 100 K, and relaxed it. r²SCAN in our DFT code at 500 eV (PAW, Γ point, dipole correction) then relaxed it for up to 12 steps, towards 0.12 eV/Å. Atoms tagged 0 stayed where the potentials put them, and those tagged 2 moved as one body. The undoped stacks' and crystalline oxides' values were calculated beforehand in our DFT code, with the same PAW files. A threshold shift is the vacuum step of a blank, which is the same stack with a layer of HfO₂, less this stack's. The learned potential is poor for open 4f shells, so it melted La in place of Pm, and only the DFT relaxation tells the two apart. There Pm is trivalent, with its 4f electrons held in the core, so their levels are left out of the gap.", "check_against_measurements": "This method missed its check: for six elements, differences between mean shifts were 0.32 V off, where 0.25 was allowed and predicting no change gives 0.44. That supports a large change's direction, and not its size. The other quantities are unchecked. No measured shift was compared for Pm. No measured shift was compared for Sn.", "limits": "There is no silicon channel, gate metal or fixed charge, and the layer was put at the interface by hand. The potentials have no explicit long-range electrostatics. PET-MAD's energies favour large dipoles more than r²SCAN's do, so it probably exaggerates differences between layers. The slab's free faces can set its gap. The melt's height is fixed by an assumed volume for each oxide, which the added thickness mostly repeats.", "note": "This is one small glass. Its step scatters from glass to glass by 0.6 to 1.2 V, depending on the layer, so only the mean of many is a prediction. A state's shares are as our DFT code divides it among the atoms, and another division would give other shares.", "caution": "Some of these results are doubtful; see the notes after them.", "zero_of_the_shifts": "The blank only adds HfO₂ to HfO₂, which should shift nothing, yet its vacuum step lies 0.26 ± 0.05 V from that of the stack with no layer, for an unknown cause. So the zero of these shifts is unsure by about that much, and those from the blank were mostly more negative than the measured ones.", "threshold_shift_of_all_cells_V": {"mean": -0.425, "standard_error": 0.08, "cells": 123, "mean_from_the_stack_with_no_layer": -0.168}, "left_out_of_the_mean_because": "the gap was under 0.2 eV", "r2SCAN": {"vacuum_step_hafnia_less_silica_eV": 0.974, "slab_gap_eV": 0.124, "highest_filled_state_shares": {"Si": 0.01, "O": 0.95, "Hf": 0.02, "Pm": 0.01, "Sn": 0.0}, "lowest_empty_state_shares": {"Si": 0.0, "O": 0.96, "Hf": 0.03, "Pm": 0.01, "Sn": 0.0}, "threshold_shift_V": -2.482, "largest_force_left_eV_per_angstrom": 0.093, "dopants": {"Pm": {"effective_coordination_number": 5.28, "oxygen_bond_angstrom": 2.368, "share_of_its_oxygens_on_Si": 0.43, "share_of_its_oxygens_on_Hf": 0.57}, "Sn": {"effective_coordination_number": 3.62, "oxygen_bond_angstrom": 2.04, "share_of_its_oxygens_on_Si": 0.38, "share_of_its_oxygens_on_Hf": 0.38}}, "Si_O_Si_bridges": 42, "oxygens_on_one_Si": 12, "O_O_bonds": 0}, "structure_from_the_learned_potentials": {"cell_angstrom": [10.5, 10.5, 30.0], "elements": "Si O O O O O O Si O Si O O Si O Si Si O O O O O O O Si O Si Si Si O Si O O Si O Si O O O Si Si O O O O O O Si Si O O O O O O Si Si O O O O O Si Si O O O O Si O Si O Si O Hf Hf O Hf Hf Hf O O Hf Hf O O Hf Hf O Hf O O O O O O O Hf O Hf Hf O O O Hf O O O O O O Hf O O Hf O O O Hf O O O Hf O O O Hf O Hf O O O O O O O Hf Hf O Hf Hf O O O O O O O O Pm O Pm O O O Pm O Sn Pm Pm O Pm O O O Sn", "tags": "000101010101000101100110101010011100000101101001111000110010110010111110122221212221221211212122211112212211221111111222222112211121212112212111111111111111111111111", "positions_angstrom": [[4.192, 7.309, 6.58], [10.113, 2.678, 7.256], [5.676, 0.878, 5.458], [1.272, 1.753, 11.23], [7.445, 2.252, 6.963], [4.32, 7.765, 12.565], [2.158, 2.069, 6.734], [5.231, 9.106, 11.966], [2.629, 6.923, 6.352], [0.298, 0.981, 12.35], [1.363, 6.406, 8.68], [1.39, 4.258, 13.173], [7.486, 5.762, 8.914], [6.693, 7.176, 8.801], [5.198, 10.013, 6.277], [9.25, 0.261, 9.792], [8.448, 8.192, 6.713], [7.599, 5.133, 10.362], [9.526, 4.441, 11.996], [10.499, 6.681, 6.313], [5.989, 3.708, 5.59], [3.244, 4.336, 15.162], [1.851, 8.721, 9.743], [3.377, 1.341, 7.53], [9.72, 8.786, 14.724], [1.363, 6.176, 7.053], [6.729, 3.211, 14.086], [5.959, 2.256, 6.34], [4.487, 0.038, 12.384], [1.162, 3.162, 7.416], [6.44, 9.789, 7.298], [7.043, 3.728, 12.556], [1.204, 7.266, 10.152], [9.51, 0.255, 11.372], [8.837, 1.728, 7.561], [5.156, 6.067, 6.22], [8.263, 9.516, 9.116], [6.666, 4.734, 7.96], [5.213, 7.354, 9.418], [8.41, 1.758, 16.088], [4.788, 8.552, 5.674], [3.312, 2.489, 13.131], [4.688, 6.181, 10.405], [4.737, 2.256, 7.44], [6.717, 9.072, 12.518], [1.644, 3.34, 8.972], [6.424, 5.077, 6.366], [4.254, 1.204, 13.583], [0.672, 8.879, 17.023], [9.895, 1.098, 16.222], [7.536, 0.372, 16.37], [8.926, 6.031, 8.231], [8.643, 1.626, 9.168], [3.774, 10.405, 6.946], [2.915, 4.012, 13.613], [7.969, 4.942, 11.965], [4.245, 7.67, 8.178], [7.83, 5.786, 5.866], [5.177, 8.729, 10.34], [1.404, 4.589, 6.73], [10.259, 7.464, 10.768], [10.306, 3.876, 13.329], [8.938, 6.659, 6.72], [8.978, 0.225, 6.948], [0.946, 10.255, 13.074], [2.813, 1.052, 9.027], [2.235, 6.597, 11.223], [1.502, 1.784, 9.689], [0.347, 0.58, 9.136], [3.743, 6.431, 11.746], [7.743, 6.329, 12.723], [8.029, 9.513, 7.506], [5.916, 9.425, 18.802], [9.526, 1.424, 24.115], [4.278, 9.257, 23.014], [0.78, 7.818, 24.539], [6.027, 1.422, 24.116], [9.271, 9.509, 16.519], [9.526, 6.673, 24.114], [4.332, 9.541, 20.976], [2.528, 8.141, 22.722], [7.776, 9.26, 23.018], [2.528, 6.67, 24.111], [9.419, 9.554, 18.798], [0.774, 5.378, 24.481], [0.777, 4.007, 23.013], [9.56, 5.609, 20.384], [7.772, 5.38, 24.488], [2.665, 0.252, 20.311], [9.338, 1.721, 18.912], [7.778, 2.572, 24.542], [4.293, 6.022, 17.136], [6.028, 2.893, 22.726], [2.695, 9.207, 18.973], [7.778, 7.821, 24.542], [4.277, 7.818, 24.54], [7.776, 4.01, 23.016], [2.776, 4.209, 18.76], [7.742, 8.132, 19.074], [5.987, 0.241, 20.418], [7.735, 9.436, 20.82], [2.527, 2.89, 22.721], [4.275, 2.569, 24.54], [4.265, 7.755, 18.42], [7.772, 0.131, 24.49], [9.515, 0.171, 22.531], [3.028, 1.489, 18.546], [0.658, 4.737, 16.937], [0.78, 2.569, 24.539], [2.523, 0.166, 22.529], [2.46, 5.539, 20.321], [7.778, 6.723, 20.608], [4.175, 6.692, 20.282], [4.329, 2.914, 19.332], [4.302, 1.535, 20.782], [0.841, 6.771, 20.559], [7.68, 1.461, 20.703], [0.778, 9.257, 23.014], [9.526, 8.145, 22.726], [6.022, 0.17, 22.53], [0.774, 0.128, 24.483], [4.277, 4.008, 23.013], [2.524, 5.416, 22.529], [7.77, 4.21, 20.911], [2.515, 6.99, 15.191], [6.028, 6.67, 24.115], [6.021, 5.419, 22.528], [6.004, 5.639, 20.362], [5.992, 4.157, 18.997], [0.719, 9.421, 20.806], [4.278, 0.127, 24.486], [5.941, 1.637, 18.749], [6.028, 8.143, 22.727], [9.669, 4.542, 14.624], [9.515, 5.42, 22.529], [7.716, 2.912, 19.228], [9.531, 0.388, 20.377], [9.527, 2.894, 22.726], [2.527, 1.421, 24.113], [0.776, 8.255, 19.061], [4.277, 5.376, 24.484], [9.558, 6.975, 18.796], [9.226, 4.368, 18.832], [0.765, 4.255, 20.809], [6.153, 6.883, 18.706], [8.008, 2.998, 17.068], [2.225, 6.797, 18.413], [6.348, 4.507, 14.977], [0.801, 2.784, 18.457], [4.232, 4.241, 20.93], [8.912, 5.305, 16.63], [7.991, 2.343, 14.629], [5.614, 1.986, 14.033], [4.44, 8.626, 16.566], [5.007, 6.422, 15.068], [10.257, 2.221, 13.2], [1.413, 9.432, 7.988], [8.921, 8.28, 12.628], [1.863, 9.155, 15.067], [3.839, 5.183, 12.79], [5.245, 0.222, 16.838], [7.982, 8.048, 16.977], [0.913, 1.336, 20.334], [3.686, 0.404, 14.865], [2.376, 5.596, 16.681]]}, "structure_after_r2SCAN": {"cell_angstrom": [10.5, 10.5, 30.0], "elements": "Si O O O O O O Si O Si O O Si O Si Si O O O O O O O Si O Si Si Si O Si O O Si O Si O O O Si Si O O O O O O Si Si O O O O O O Si Si O O O O O Si Si O O O O Si O Si O Si O Hf Hf O Hf Hf Hf O O Hf Hf O O Hf Hf O Hf O O O O O O O Hf O Hf Hf O O O Hf O O O O O O Hf O O Hf O O O Hf O O O Hf O O O Hf O Hf O O O O O O O Hf Hf O Hf Hf O O O O O O O O Pm O Pm O O O Pm O Sn Pm Pm O Pm O O O Sn", "tags": "000101010101000101100110101010011100000101101001111000110010110010111110122221212221221211212122211112212211221111111222222112211121212112212111111111111111111111111", "positions_angstrom": [[4.192, 7.309, 6.58], [10.113, 2.678, 7.256], [5.676, 0.878, 5.458], [1.268, 1.652, 11.177], [7.445, 2.252, 6.963], [4.27, 7.561, 12.523], [2.158, 2.069, 6.734], [5.212, 8.91, 11.979], [2.629, 6.923, 6.352], [0.434, 0.713, 12.278], [1.363, 6.406, 8.68], [1.378, 4.022, 12.837], [7.486, 5.762, 8.914], [6.693, 7.176, 8.801], [5.198, 10.013, 6.277], [9.267, 0.253, 9.771], [8.448, 8.192, 6.713], [7.584, 5.083, 10.327], [9.428, 3.922, 11.772], [10.499, 6.681, 6.313], [5.989, 3.708, 5.59], [3.244, 3.88, 14.843], [1.682, 8.706, 9.839], [3.377, 1.341, 7.53], [9.878, 8.443, 14.228], [1.363, 6.176, 7.053], [6.696, 2.934, 13.868], [5.959, 2.256, 6.34], [4.518, -0.15, 12.291], [1.162, 3.162, 7.416], [6.44, 9.789, 7.298], [6.857, 3.515, 12.335], [1.129, 7.191, 10.153], [9.587, 0.092, 11.33], [8.837, 1.728, 7.561], [5.156, 6.067, 6.22], [8.263, 9.516, 9.116], [6.666, 4.734, 7.96], [5.213, 7.354, 9.418], [8.382, 1.283, 15.524], [4.788, 8.552, 5.674], [3.319, 2.226, 12.793], [4.656, 6.121, 10.308], [4.737, 2.256, 7.44], [6.662, 8.772, 12.581], [1.644, 3.34, 8.972], [6.424, 5.077, 6.366], [4.183, 0.992, 13.444], [0.636, 8.412, 16.52], [9.858, 0.66, 15.789], [7.529, -0.139, 15.672], [8.926, 6.031, 8.231], [8.643, 1.626, 9.168], [3.774, 10.405, 6.946], [2.891, 3.724, 13.286], [7.951, 4.643, 11.868], [4.245, 7.67, 8.178], [7.83, 5.786, 5.866], [5.176, 8.678, 10.348], [1.404, 4.589, 6.73], [10.148, 7.246, 10.688], [10.334, 3.531, 13.084], [8.938, 6.659, 6.72], [8.978, 0.225, 6.948], [1.228, 10.005, 12.857], [2.813, 1.052, 9.027], [2.177, 6.496, 11.185], [1.487, 1.773, 9.652], [0.34, 0.591, 9.065], [3.692, 6.272, 11.634], [7.887, 5.981, 12.738], [8.029, 9.513, 7.506], [5.803, 8.864, 18.169], [9.359, 0.798, 23.483], [4.111, 8.632, 22.382], [0.612, 7.193, 23.907], [5.86, 0.797, 23.484], [9.251, 9.043, 16.0], [9.359, 6.048, 23.482], [4.162, 8.945, 20.298], [2.361, 7.515, 22.09], [7.609, 8.635, 22.385], [2.36, 6.045, 23.479], [9.284, 9.006, 18.202], [0.607, 4.752, 23.849], [0.61, 3.381, 22.381], [9.396, 5.059, 19.795], [7.605, 4.754, 23.856], [2.48, -0.28, 19.722], [9.188, 1.191, 18.357], [7.611, 1.947, 23.909], [4.156, 5.586, 16.739], [5.86, 2.267, 22.094], [2.572, 8.704, 18.369], [7.611, 7.196, 23.91], [4.109, 7.193, 23.908], [7.608, 3.384, 22.384], [2.64, 3.727, 18.077], [7.633, 7.575, 18.476], [5.812, -0.317, 19.787], [7.579, 8.872, 20.181], [2.36, 2.265, 22.088], [4.108, 1.944, 23.908], [4.174, 7.293, 17.903], [7.605, -0.495, 23.858], [9.348, -0.454, 21.898], [2.633, 1.044, 18.092], [0.495, 4.18, 16.454], [0.612, 1.943, 23.907], [2.355, -0.459, 21.897], [2.339, 5.002, 19.733], [7.658, 6.169, 20.014], [4.062, 6.148, 19.701], [4.127, 2.362, 18.681], [4.153, 0.95, 20.139], [0.67, 6.221, 20.051], [7.459, 0.903, 20.063], [0.61, 8.631, 22.381], [9.359, 7.519, 22.094], [5.855, -0.456, 21.898], [0.607, -0.498, 23.851], [4.11, 3.382, 22.381], [2.356, 4.79, 21.896], [7.592, 3.639, 20.278], [2.417, 6.466, 14.777], [5.86, 6.045, 23.483], [5.854, 4.794, 21.896], [5.878, 5.063, 19.756], [5.81, 3.593, 18.377], [0.597, 8.883, 20.178], [4.11, -0.498, 23.853], [5.709, 1.053, 18.062], [5.861, 7.518, 22.094], [9.665, 4.276, 14.314], [9.348, 4.794, 21.897], [7.526, 2.368, 18.601], [9.289, -0.175, 19.787], [9.36, 2.269, 22.094], [2.36, 0.796, 23.481], [0.641, 7.697, 18.469], [4.11, 4.751, 23.852], [9.444, 6.412, 18.178], [9.026, 3.834, 18.244], [0.637, 3.662, 20.086], [6.069, 6.34, 18.127], [7.861, 2.454, 16.519], [2.053, 6.272, 17.925], [6.507, 4.236, 14.818], [0.6, 2.319, 17.947], [4.034, 3.653, 20.273], [8.676, 4.879, 16.198], [7.998, 1.972, 14.093], [5.513, 1.776, 14.003], [4.38, 8.11, 15.954], [4.88, 6.042, 14.749], [10.428, 1.896, 13.23], [1.438, 9.392, 8.038], [8.795, 7.973, 12.396], [1.927, 8.674, 14.691], [3.835, 4.935, 12.557], [5.345, -0.347, 16.207], [7.943, 7.527, 16.354], [0.658, 0.743, 19.884], [3.593, 0.151, 14.691], [2.253, 5.048, 16.252]]}, "notes_on_the_results": {"known_limit": "Where our DFT code holds a lanthanide's 4f shell in the core, it uses pslibrary's PAW files with an added f projector. That projector was set by agreement with VASP, so a repeat in VASP isn't wholly independent. "}, "run_times": ["melt and quench of 2 cells with the learned potential PET-MAD, 64 runs (165 atoms): 2,199 to 6,314 s each on 4 vCPUs (AMD EPYC, Intel Xeon).", "r²SCAN relaxation in our DFT code, 126 runs (165 atoms): 157 to 1,215 s each on 16 vCPUs (AMD EPYC, Intel Xeon).", "HSE06 single point in our DFT code, 4 runs (165 atoms): 413 to 1,012 s each on 16 vCPUs (AMD EPYC, Intel Xeon)."]}